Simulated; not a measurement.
{"formula": "K2Hg(CN)4", "space_group": "Fd-3m", "property": "relaxed structure and ground state", "method": {"name": "r²SCANh", "program": "dft", "in_general": "The crystal is relaxed with density functional theory in a plane-wave PAW code, using r²SCANh, a hybrid of r²SCAN with a tenth of exact exchange, with spin. DFT starts from a learned potential's guess (PET-MAD or PET-OMat) where that lies near the starting structure, and from the starting structure too where the guess goes far. A few collinear magnetic orders are tried wherever a moment survives, and the relaxation keeps the starting symmetry unless such an order lowers it. All this is at 0 K, for perfectly ordered crystals, without zero-point energy, spin–orbit coupling, a Hubbard U or long-range dispersion forces. Here r²SCAN relaxes each crystal first and searches its magnetic orders. r²SCANh then relaxes it again on a coarser k-mesh, and its energy is corrected to the usual mesh by the change that r²SCAN shows between the two. That leaves an error of about 2 meV per atom in an insulator, and up to 20 in a metal. Where both functionals give a crystal no moments and a gap of over 0.15 eV, and r²SCAN shows that the coarser mesh displaces its structure, that is corrected in the same way."}, "structure": {"origin_choice": 2, "cell": {"a": 12.817}, "sites": [["K", "16c", 0, 0, 0], ["Hg", "8b", 0.375, 0.375, 0.375], ["C", "32e", 0.2764, 0.2764, 0.2764], ["N", "32e", 0.2243, 0.2243, 0.2243]], "relaxed_in": "r²SCANh", "starting_structure": "a calculated one from the Materials Project", "before_relaxation": {"space_group": "Fd-3m", "origin_choice": 2, "cell": {"a": 13.026}, "sites": [["K", "16c", 0, 0, 0], ["Hg", "8b", 0.375, 0.375, 0.375], ["C", "32e", 0.2771, 0.2771, 0.2771], ["N", "32e", 0.2251, 0.2251, 0.2251]]}}, "values": {"volume_Å3_per_atom": 23.93, "density_g_per_cm3": 2.42, "formation_energy_eV_per_atom": -0.011, "band_gap_eV": 7.23, "least_direct_gap_eV": 7.31, "magnetic_order": "none"}, "notes_on_the_results": {"notes": ["Relaxed K₂Hg(CN)₄: space group Fd-3m, 22 atoms in the primitive cell, 23.93 Å³ per atom, 2.42 g/cm³", "Neighbours: K has 6 N at 2.91 Å [KN₆ octahedron, angles 76 to 104°]. Hg has 4 C at 2.19 Å [HgC₄ tetrahedron]. C has 1 N at 1.16 Å and 1 Hg at 2.19 Å (N–C–Hg 180°). N has 1 C at 1.16 Å and 3 K at 2.91 Å.", "Formation energy: −0.011 eV per atom, from bcc K (space group Im-3m), bcc Hg (space group Im-3m; r²SCANh puts this form 12 meV per atom lower than α-Hg), graphite (space group P6_3/mmc) and N₂ molecules.", "Magnetism: no moments.", "r²SCAN had relaxed the crystal to 23.95 Å³ per atom.", "Band gap (r²SCANh): 7.23 eV, indirect, from X to Γ. The least direct gap is 7.31 eV, at X. On this structure r²SCAN's gap is 6.37 eV, and its least direct gap is 6.44 eV."]}, "run_times": {"this_calculation": ["The learned potential PET-MAD, first guess at the structure, which DFT may not use (22 atoms): 12 s on 4 vCPUs (Intel Xeon).", "r²SCAN single point, 4 runs (22 atoms): from 6 s (2×2×2 k-mesh) to 12 s (16 k-points, spin-polarised) on 4 vCPUs (AMD EPYC), summing to 35 s.", "r²SCAN relaxation (22 atoms, 16 k-points, 4 steps): 10 s on 4 vCPUs (AMD EPYC).", "r²SCANh relaxation (22 atoms, 2×2×2 k-mesh, 5 steps): 51 s on 16 vCPUs (Intel Xeon).", "r²SCAN single point with band energies (22 atoms, 16 k-points, bands at 22 k-points): 6 s on 16 vCPUs (AMD EPYC).", "r²SCAN single point with band energies, 2 runs (22 atoms, 16 k-points): 10 s (bands at 18 k-points) and 11 s (bands at 17 k-points) on 4 vCPUs (AMD EPYC).", "r²SCANh single point (22 atoms, 2×2×2 k-mesh): 5 s on 16 vCPUs (AMD EPYC).", "Together these used 22 vCPU-minutes."]}}